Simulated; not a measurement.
{"formula": "Ca3Zn8In3", "space_group": "Immm", "property": "orbital make-up of the electronic states", "method": {"name": "r²SCAN, with Löwdin's projections of the states", "program": "our DFT code", "known_error": "In our tests on 61 crystals, our DFT code and VASP agreed within 0.05 eV on a centre and 1 point on a share nine times in ten, but another choice of orbitals often changes a share by 10 to 60% of itself, and typically moves a centre by 0.1 eV, or by 0.3 for an early metal's d and 0.7 for a metal's p."}, "notes": ["Our DFT code projects the states on free atoms' orbitals, made orthogonal by Löwdin's method, and our own script averages over energy, so counts and shares are approximate.", "A shell's centre is the mean energy of the middle 80% of its filled states, over all its element's atoms, and its marks are the means around their 10% and 90% points. Its count includes its share of the bonds, so a formally empty shell has one too.", "In our tests against measurement (in arXiv:1505.05245 and arXiv:2007.11150), r²SCAN put the d states of Zn and Cd 1.6 to 3.2 eV too high.", "Energies are from the Fermi level, and states are counted down to −17 eV. A shell may have gaps between its marks, so its centre is a mean and needn't be a level. Weight in a distant band can pull a mark far out, and the centre too.", "Densities of states are of both spins, and are converged to about 5%, except beside narrow peaks and in dips. Those at the Fermi level are averaged over about 0.1 eV, so beside a steep edge they take in its tail.", "The empty d shell of Ca is projected on for the shares, and not for the counts.", "The d shell of Ca is wide enough to take in part of the neighbours' states, so its weight at the Fermi level can be too high.", "These states are calculated without spin–orbit coupling, which would split In 5p."], "caution": "Some of these results are doubtful; see the notes after them.", "values": {"filled_shells": {"Zn 3d": {"electrons_per_atom": 10.0, "centre_eV": -7.52, "lower_mark_eV": -7.9, "upper_mark_eV": -7.1}, "In 5s": {"electrons_per_atom": 1.4, "centre_eV": -5.67, "lower_mark_eV": -8.8, "upper_mark_eV": -1.9}, "In 5p": {"electrons_per_atom": 3.0, "centre_eV": -2.88, "lower_mark_eV": -7.1, "upper_mark_eV": -0.6}}, "states_at_the_fermi_level_per_eV_per_atom": 0.38, "mean_states_per_eV_per_atom_in_ranges_from_the_fermi_level": {"−1.5 to 0 eV": 0.39, "−0.3 to 0 eV": 0.35, "0 to 0.3 eV": 0.38, "0 to 1.5 eV": 0.35}, "shares_at_the_fermi_level_percent": {"Ca 3d": 32, "In 5p": 21, "In 5s": 3, "Zn 3d": 1, "the rest": 43}, "states_at_the_fermi_level_per_eV_per_atom_of_its_element": {"Ca 3d": 0.58, "Zn 3d": 0.007, "In 5s": 0.047, "In 5p": 0.38}}, "structure": {"cell": {"a": 4.379, "b": 9.8, "c": 13.222}, "sites": [["Ca", "2a", 0, 0, 0], ["Ca", "4i", 0, 0, 0.302], ["Zn", "8l", 0, 0.2654, 0.151], ["Zn", "8l", 0, 0.3711, 0.3307], ["In", "2d", 0.5, 0, 0.5], ["In", "4h", 0, 0.2199, 0.5]], "relaxed_in": "r²SCAN", "starting_structure": "a calculated one from the Alexandria database"}, "ground_state": {"method": "r²SCAN", "program": "our DFT code", "energy_above_hull_meV_per_atom": 58, "magnetic_order": "none"}, "notes_on_the_results": {"notes": ["Within 1.5 eV of the Fermi level the density of states, per eV and atom and averaged over about 0.1 eV, is highest (0.45) at −0.80 eV. Within 1.5 eV of the Fermi level it is lowest (0.31) at +0.70 eV.", "The rest of the states lies in shells that aren't named, such as most elements' outer s, or in no orbital, as between the atoms. At the Fermi level it is so large that the named shells are a poor description. Most metals' empty p shells aren't projected on, so their neighbours' counts and shares take in part of that weight."]}, "run_times": {"this_property": ["Our DFT code, r²SCAN single point with density of states, 2 runs (14 atoms, 9×9×9 k-mesh, 17×17×17 k-mesh for the density of states): 2.0 to 2.1 min each on 16 vCPUs (AMD EPYC).", "Of these, the runs added for the analysis of the shells (methods run: r²SCAN) used 32 vCPU-minutes.", "Of these, the runs added for the analysis of the Fermi level (methods run: r²SCAN) used 33 vCPU-minutes.", "A calculation may also rest on runs that weren't added for it."]}}